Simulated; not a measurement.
{"formula": "Ba5(PO4)3F", "space_group": "P6_3/m", "property": "orbital make-up of the electronic states", "method": {"name": "r²SCAN, with Löwdin's projections of the states", "program": "our DFT code", "known_error": "In our tests on 61 crystals, our DFT code and VASP agreed within 0.05 eV on a centre and 1 point on a share nine times in ten, but another choice of orbitals often changes a share by 10 to 60% of itself, and typically moves a centre by 0.1 eV, or by 0.3 for an early metal's d and 0.7 for a metal's p."}, "notes": ["Our DFT code projects the states on free atoms' orbitals, made orthogonal by Löwdin's method, and our own script averages over energy, so counts and shares are approximate.", "A shell's centre is the mean energy of the middle 80% of its filled states, over all its element's atoms, and its marks are the means around their 10% and 90% points. Its count includes its share of the bonds, so a formally empty shell has one too.", "What a shell has below the lowest energy that is counted, as in the 2s bands of N, O and F, is left out, so its count can be short.", "Energies are from the valence-band top, and states are counted down to −12 eV, or −17 for Ba 5p. A shell may have gaps between its marks, so its centre is a mean and needn't be a level. Weight in a distant band can pull a mark far out, and the centre too.", "The shares of the highest filled and the lowest empty state are means over any states that are degenerate with them. Those within 0.3 eV can differ, since a flatter band nearby can outweigh that state.", "The empty d shell of Ba is projected on for the shares, and not for the counts.", "The d shell of Ba is wide enough to take in part of the neighbours' states, so its weight in the filled states can be too high.", "These states are calculated without spin–orbit coupling, which would split Ba 5p.", "The remaining notes are on the crystal's structure and ground state.", "The gap in r²SCAN is typically 20 to 30% too narrow, by our tests."], "caution": "Some of these results are doubtful; see the notes after them.", "structure": {"cell": {"a": 10.186, "c": 7.757}, "sites": [["Ba", "4f", "1/3", "2/3", 0.0001], ["Ba", "6h", 0.2597, 0.0193, 0.25], ["P", "6h", 0.0339, 0.6317, 0.25], ["O", "6h", 0.1194, 0.5417, 0.25], ["O", "6h", 0.4797, 0.3406, 0.25], ["O", "12i", 0.0812, 0.7339, 0.0881], ["F", "2a", 0, 0, 0.25]], "relaxed_in": "r²SCAN", "starting_structure": "a calculated one from the Materials Project"}, "values": {"filled_shells": {"Ba 5p": {"electrons_per_atom": 5.9, "centre_eV": -10.06, "lower_mark_eV": -10.3, "upper_mark_eV": -8.6}, "P 3p": {"electrons_per_atom": 1.1, "centre_eV": -4.33, "lower_mark_eV": -4.9, "upper_mark_eV": -3.0}, "O 2p": {"electrons_per_atom": 5.2, "centre_eV": -2.08, "lower_mark_eV": -5.2, "upper_mark_eV": -0.2}, "F 2p": {"electrons_per_atom": 5.8, "centre_eV": -2.51, "lower_mark_eV": -2.9, "upper_mark_eV": -2.0}}, "shares_within_0.3_eV_of_the_valence_band_top_percent": {"O 2p": 95, "Ba 5d": 2, "the rest": 2}, "shares_within_0.3_eV_of_the_conduction_band_bottom_percent": {"Ba 5d": 16, "O 2p": 3, "the rest": 82}, "shares_of_the_highest_filled_state_percent": {"O 2p": 96, "Ba 5d": 2, "the rest": 2}, "shares_of_the_lowest_empty_state_percent": {"Ba 5d": 10, "O 2p": 1, "the rest": 88}}, "ground_state": {"method": "r²SCAN", "program": "our DFT code", "energy_above_hull_meV_per_atom": 0, "magnetic_order": "none"}, "notes_on_the_results": {"notes": ["The highest energy at which Ba 5p holds most of the states is −9.69 eV, and the next band begins 2.80 eV above that.", "The rest of the states lies in shells that aren't named, such as most elements' outer s, or in no orbital, as between the atoms. At the conduction-band bottom it is so large that the named shells are a poor description. Most metals' empty p shells aren't projected on, so their neighbours' counts and shares take in part of that weight.", "The remaining notes are on the crystal's structure and ground state.", "The crystal's relaxation began in space group P6_3 with 42 atoms in the primitive cell, and ended within 0.03 Å of the higher symmetry of space group P6_3/m."]}, "run_times": {"this_property": ["Our DFT code, r²SCAN single point with density of states, 2 runs (42 atoms, 36 k-points, 7×7×7 k-mesh for the density of states): 2.5 to 2.6 min each on 16 vCPUs (AMD EPYC).", "Of these, the runs added for the analysis of the shells (methods run: r²SCAN) used 40 vCPU-minutes.", "Of these, the runs added for the analysis of the band edges (methods run: r²SCAN) used 41 vCPU-minutes.", "A calculation may also rest on runs that weren't added for it."]}}